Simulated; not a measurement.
{"formula": "Sr4Ti3TaO12", "space_group": "Im-3m", "property": "electric field gradients and quadrupole couplings", "method": {"name": "r²SCAN+U (U = 1.4 eV on Ti)", "program": "dft", "known_error": "In our tests on 74 crystals, none a known magnet or with a U, 83 quadrupole couplings lay typically 10% from the measured ones, but small ones can be far off, and in four salts with nearly degenerate d orbitals Fe's Mössbauer splittings were mostly 1.6 to 3 times too large."}, "notes": ["The gradients are for atoms at rest. Vzz is the tensor's principal value of largest size. A coupling is the size of eQVzz/h, for the isotope's tabulated quadrupole moment Q (Stone, IAEA, INDC(NDS)-0833, 2021). A site's number counts its element's sites in the structure's order.", "Spin–orbit coupling is left out, which can move the gradients at and beside Ta. In our tests it moved some heavy elements' by next to nothing, and Bi's in Bi₂Se₃ by over half.", "The gradients are those of the magnetic state, whose order, uneven filling of the orbitals or slight distortion can give a site a gradient or an asymmetry that the structure's symmetry forbids. Where it makes a site's atoms differ, the largest is given. An NQR line leaves out the hyperfine field of that order, which would split it.", "The remaining notes are on the crystal's structure and ground state.", "r²SCAN+U can choose the wrong magnetic order, or give one to a crystal that really has none."], "caution": "Some of these results are doubtful; see the notes after them.", "values": {"sites": {"Sr": {"Vzz_1e21_V_per_m2": 1.71, "asymmetry": 0.0, "isotope": "87Sr", "quadrupole_coupling_size_MHz": 12.6, "highest_NQR_line_MHz": 2.1}, "Ti": {"Vzz_1e21_V_per_m2": 1.09, "asymmetry": 0.0, "Vzz_axis": "along ⟨100⟩ (towards a neighbouring O)", "isotope": "49Ti", "quadrupole_coupling_size_MHz": 6.54, "highest_NQR_line_MHz": 1.4}, "Ta": {"Vzz_1e21_V_per_m2": 0.0}, "O1": {"Vzz_1e21_V_per_m2": 1.26, "asymmetry": 0.0, "isotope": "17O", "quadrupole_coupling_size_MHz": 0.78, "highest_NQR_line_MHz": 0.234}, "O2": {"Vzz_1e21_V_per_m2": 0.81, "asymmetry": 0.0, "isotope": "17O", "quadrupole_coupling_size_MHz": 0.499, "highest_NQR_line_MHz": 0.15}}}, "structure": {"cell": {"a": 7.894}, "sites": [["Sr", "8c", 0.25, 0.25, 0.25], ["Ti", "6b", 0, 0.5, 0.5], ["Ta", "2a", 0, 0, 0], ["O", "12d", 0.25, 0, 0.5], ["O", "12e", 0.2496, 0, 0]], "relaxed_in": "r²SCAN+U (U = 1.4 eV on Ti)", "starting_structure": "a guess, made by putting other elements into another crystal's structure, and relaxing or resizing it with learned potentials"}, "ground_state": {"method": "r²SCAN+U", "program": "dft", "energy_above_hull_meV_per_atom": 3, "magnetic_order": "ferromagnetic"}, "notes_on_the_results": {"notes": ["Among the atoms of Ti, Vzz lies along 3 different directions.", "At Sr, O1 and O2, a coarser mesh of k-points may change the gradient by up to a quarter, or by 0.04 × 10²¹ V/m² where it is small.", "The remaining notes are on the crystal's structure and ground state.", "The electrons with a U may settle in several states, and this is the lowest that a search found in this cell.", "The ground state's Fermi level lies about 0.6 eV above a gap of about 2.5 eV, with 1 electron between them for every 20 atoms.", "The crystal comes out as a metal with its U, which suits insulators: a U favours moments, and an order of charges or orbitals that would open a gap can be missed."]}, "run_times": {"this_property": ["r²SCAN+U single point with electric field gradients, 2 runs (20 atoms, spin-polarised): 16 s (8×8×8 k-mesh) and 27 s (10×10×10 k-mesh) on 16 vCPUs (AMD EPYC)."]}}